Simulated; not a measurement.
{"material": "amorphous Si₀.₆Hf₀.₄O₁.₄₅N₀.₃₆ on monolayer WS₂", "family": "amorphous insulators on monolayer channels", "design": {"channel": "WS2", "host": "Si", "guest": "Hf", "share": 0.4, "nitrogen": 0.2}, "what": "one periodic stack of amorphous Si₀.₆Hf₀.₄O₁.₄₅N₀.₃₆ and monolayer WS₂, with two interfaces", "formula": "Hf17W12H8N16O66S24Si26", "method": "A stack is periodic, with one perfect trigonal prismatic sheet of 12 formula units between the two faces of a film of the insulator. The film was melted and quenched alone by the learned potential PET-MAD, with every mass set to 25 u, and four hydrogens on each face, which extra anions balance (two H₂O in an oxide). Restraints kept it within 21 Å, the anions apart, and each hydrogen on an anion near its face. That potential, with D3's dispersion, laid the sheet on the film and set the stack's height. Then r²SCAN+rVV10 relaxed its atoms for up to about eight steps at Γ, and r²SCAN at one other k-point lined up the sheet and the film's middle by the potentials at their atoms. The insulator's edges are medians over 6 cells of the glass alone, which PET-MAD quenched and r²SCAN relaxed. They are from PBE0 with 1/ε∞ of exact exchange, in one snapshot of PET-MAD's zero-point and 300 K vibrations. The sheet is cut from the 2H crystal, as r²SCAN+rVV10 relaxes that. Its edges are the free sheet's in HSE06, each moved as spin–orbit coupling moves r²SCAN's. The code is our DFT code, but for the crystal, the spin–orbit shifts and the glass's ε∞, which are VASP's.", "check_against_measurements": {"summary": "This method failed its check, against 20 barriers for holes by photoemission on MoS₂ and WS₂ of one or more layers. A change of insulator was 1.31 eV off (root mean square), where 0.5 was allowed and predicting no change gives 1.28. The values were 1.0 eV off, and the worst, one each of TiO₂ and ZnO, 2.5 eV. Three changes of channel on silica were 0.95 eV off, against 0.57. Six conduction edges by internal photoemission were from 0.4 eV too low to 1.4 eV too high. These figures are from before hydrogen was tethered to the anions in the melt. The channel's gap, which the barrier for electrons subtracts, is unchecked, as are the density, the permittivity and the bonds.", "properties": {}}, "caveats": ["The barriers rest on the dipoles of the film's faces, which the potential and the assumed amount of hydrogen set, and the standard errors leave that out. The potential feels no long-range field, and nothing keeps a film unpolarised. So a stack's barriers are for the film's middle, between faces whose own can differ by 2 eV. An insulator that is grown on a sheet may meet it quite differently, and its screening of the sheet's gap isn't included.", "A stack has a gap if r²SCAN gives it over 0.3 eV at its one k-point. The others are averaged in, and the mean is unsound if they are the majority.", "By our own rule, a cell is partly crystallised if its cations' strongest Bragg peak is over half a perfect crystal's. Glassy ones have 0.15 to 0.4 of it, and some lie between.", "The hybrid's gaps of these glasses can miss those of real films by about 2 eV either way. Silica's is 9.9 eV against a measured 8.9 (Afanas'ev and Stesmans, 2000).", "The quick quench leaves defects in some films, such as molecules of water, or silicon with under four anions."], "against_photoemission": "This very pair wasn't compared. In the check's SiO₂ on monolayer WS₂, the barrier for holes is 0.97 eV above one group's measured value. In the check's SiO₂ on multilayer WS₂, the insulator's conduction edge over the channel's valence edge is 0.59 eV above one group's measured value, and the barrier for holes is 0.85 eV above one group's measured value. Nitrogen moves the valence edge, and this design may miss by another amount.", "this_stack": {"electron_barrier_ev": 2.006, "hole_barrier_ev": 2.209, "r2scan_gap_at_one_k_point_ev": 2.456}, "mean_of_all_stacks": {"electron_barrier_ev": 1.906, "hole_barrier_ev": 2.307, "percent_with_a_gap": 93.75}, "partly_crystallised": false, "strongest_bragg_peak_of_the_cations": 0.204, "closest_pair_across_without_hydrogen": {"atoms": "S–O", "angstrom": 3.1}, "hydrogens_on_no_anion": 0, "oxygens_with_two_or_more_hydrogens": 0, "silicons_with_under_four_anions": 0, "quench_ps": 14.1, "structure_from_learned_potential": {"lattice_angstrom": [[10.97, 0.0, 0.0], [-5.485, 9.5, 0.0], [0.0, 0.0, 27.022]], "sites_fractional": [["W", 0.1802, 0.6751, 0.0574], ["S", 0.8464, 0.3422, 0.9995], ["S", 0.8461, 0.3423, 0.1149], ["W", 0.3469, 0.0092, 0.0572], ["S", 0.014, 0.6745, 0.9999], ["S", 0.0141, 0.6769, 0.1143], ["W", 0.1795, 0.1754, 0.0571], ["S", 0.8457, 0.8421, 0.9998], ["S", 0.8468, 0.842, 0.1151], ["W", 0.3461, 0.5089, 0.0573], ["S", 0.0128, 0.175, 0.9995], ["S", 0.0128, 0.1749, 0.1153], ["W", 0.5129, 0.8416, 0.0573], ["S", 0.1792, 0.5082, 0.9996], ["S", 0.1792, 0.5086, 0.1153], ["W", 0.5136, 0.3425, 0.0574], ["S", 0.18, 0.0089, 0.9993], ["S", 0.1799, 0.0087, 0.1147], ["W", 0.6795, 0.6753, 0.0574], ["S", 0.3471, 0.3424, 0.9996], ["S", 0.3468, 0.3427, 0.1148], ["W", 0.8462, 0.0086, 0.0574], ["S", 0.5131, 0.6751, 0.9994], ["S", 0.5126, 0.6752, 0.1151], ["W", 0.6795, 0.1751, 0.0572], ["S", 0.346, 0.8417, 0.9994], ["S", 0.3462, 0.8422, 0.115], ["W", 0.8468, 0.5089, 0.0572], ["S", 0.5135, 0.1764, 0.9995], ["S", 0.5132, 0.1762, 0.1151], ["W", 0.0132, 0.8423, 0.057], ["S", 0.6805, 0.5091, 0.9995], ["S", 0.6808, 0.5092, 0.1151], ["W", 0.0127, 0.3414, 0.0574], ["S", 0.6796, 0.0084, 0.9994], ["S", 0.6792, 0.0086, 0.1152], ["O", 0.8033, 0.4843, 0.4539], ["O", 0.3587, 0.2585, 0.708], ["O", 0.3723, 0.489, 0.824], ["O", 0.8575, 0.116, 0.2665], ["N", 0.1989, 0.1898, 0.2243], ["O", 0.5151, 0.0866, 0.5551], ["O", 0.3253, 0.5938, 0.6525], ["Hf", 0.9256, 0.6837, 0.657], ["Hf", 0.0035, 0.2687, 0.7397], ["O", 0.8417, 0.5368, 0.7994], ["Si", 0.405, 0.8045, 0.4666], ["N", 0.671, 0.8353, 0.3671], ["O", 0.0113, 0.7256, 0.7243], ["O", 0.2457, 0.7506, 0.4862], ["Si", 0.0233, 0.8449, 0.335], ["O", 0.7309, 0.6185, 0.6815], ["Hf", 0.4076, 0.8862, 0.7779], ["Hf", 0.3291, 0.3544, 0.7667], ["O", 0.8227, 0.9121, 0.4432], ["O", 0.6139, 0.9361, 0.7621], ["O", 0.4502, 0.1702, 0.3866], ["Si", 0.8248, 0.1553, 0.6189], ["O", 0.7036, 0.0241, 0.5863], ["O", 0.5234, 0.559, 0.3439], ["Si", 0.5402, 0.9521, 0.5661], ["O", 0.9275, 0.8196, 0.6096], ["O", 0.6765, 0.6979, 0.2767], ["O", 0.4649, 0.0519, 0.8397], ["O", 0.0882, 0.1112, 0.4659], ["Hf", 0.265, 0.2739, 0.494], ["Si", 0.1008, 0.8508, 0.7614], ["Si", 0.7131, 0.2533, 0.6778], ["O", 0.3149, 0.4612, 0.259], ["Si", 0.7689, 0.7862, 0.4013], ["Hf", 0.9735, 0.546, 0.2795], ["Hf", 0.4451, 0.5341, 0.4141], ["O", 0.6579, 0.6645, 0.8613], ["O", 0.4689, 0.4343, 0.4753], ["O", 0.1663, 0.3537, 0.5268], ["Si", 0.8732, 0.8007, 0.5532], ["O", 0.4258, 0.272, 0.8094], ["Si", 0.3707, 0.0807, 0.5347], ["Hf", 0.6807, 0.5297, 0.4946], ["O", 0.3357, 0.7179, 0.7359], ["O", 0.9922, 0.8857, 0.7993], ["N", 0.4309, 0.0702, 0.7481], ["Si", 0.652, 0.6817, 0.7131], ["Si", 0.4033, 0.1435, 0.6972], ["N", 0.2363, 0.9308, 0.5588], ["Si", 0.8087, 0.4024, 0.5733], ["N", 0.4071, 0.8472, 0.6067], ["O", 0.4061, 0.6654, 0.4459], ["Si", 0.7316, 0.9756, 0.7192], ["O", 0.6704, 0.1832, 0.2982], ["O", 0.178, 0.56, 0.5745], ["O", 0.1642, 0.9789, 0.3569], ["Hf", 0.6064, 0.4932, 0.2854], ["Si", 0.0652, 0.3808, 0.5644], ["O", 0.5603, 0.2293, 0.6719], ["O", 0.1161, 0.195, 0.3279], ["O", 0.5, 0.4055, 0.2227], ["O", 0.7606, 0.2761, 0.6171], ["O", 0.1194, 0.1935, 0.7849], ["O", 0.1709, 0.5922, 0.2646], ["O", 0.7118, 0.6837, 0.541], ["Si", 0.2823, 0.9042, 0.6167], ["O", 0.6774, 0.3895, 0.5435], ["Hf", 0.1166, 0.7204, 0.5412], ["O", 0.2416, 0.5046, 0.3472], ["O", 0.2738, 0.3243, 0.4098], ["Si", 0.8143, 0.3919, 0.7764], ["N", 0.8991, 0.0418, 0.7393], ["Hf", 0.8556, 0.3408, 0.4638], ["O", 0.1396, 0.999, 0.733], ["Hf", 0.7056, 0.0152, 0.4152], ["O", 0.0334, 0.4067, 0.4295], ["N", 0.9304, 0.397, 0.5355], ["O", 0.6652, 0.639, 0.43], ["O", 0.9283, 0.3441, 0.7882], ["Hf", 0.0685, 0.3296, 0.3707], ["O", 0.6648, 0.2698, 0.7961], ["N", 0.8468, 0.1544, 0.3682], ["Si", 0.2893, 0.5728, 0.2911], ["O", 0.3954, 0.2979, 0.3021], ["N", 0.9935, 0.2581, 0.609], ["O", 0.519, 0.8664, 0.5142], ["Si", 0.2705, 0.6758, 0.6191], ["O", 0.9751, 0.9023, 0.2874], ["Si", 0.8199, 0.1948, 0.3102], ["O", 0.9564, 0.3626, 0.3114], ["Si", 0.4875, 0.0918, 0.4299], ["O", 0.9232, 0.551, 0.2109], ["O", 0.7605, 0.4643, 0.2981], ["N", 0.151, 0.7353, 0.6288], ["O", 0.2054, 0.8308, 0.7957], ["Hf", 0.5302, 0.6674, 0.8112], ["Hf", 0.2888, 0.1817, 0.3613], ["Hf", 0.0213, 0.0895, 0.2687], ["O", 0.8857, 0.5403, 0.6066], ["O", 0.8113, 0.3862, 0.7137], ["O", 0.7195, 0.7234, 0.7696], ["Si", 0.9274, 0.0355, 0.4835], ["N", 0.7656, 0.1272, 0.6825], ["O", 0.384, 0.0915, 0.4741], ["O", 0.3127, 0.0247, 0.6558], ["O", 0.3412, 0.2083, 0.5465], ["Si", 0.331, 0.5791, 0.7122], ["N", 0.4452, 0.7296, 0.2969], ["O", 0.4448, 0.7857, 0.8399], ["O", 0.6797, 0.8306, 0.6873], ["O", 0.8995, 0.784, 0.3768], ["Si", 0.495, 0.1789, 0.798], ["Si", 0.3432, 0.3326, 0.247], ["Hf", 0.8303, 0.693, 0.8303], ["O", 0.8471, 0.1261, 0.4761], ["O", 0.6594, 0.1829, 0.4397], ["O", 0.9083, 0.9566, 0.5351], ["N", 0.9408, 0.736, 0.894], ["Si", 0.5883, 0.7273, 0.3191], ["N", 0.4802, 0.5775, 0.7324], ["N", 0.4773, 0.9332, 0.4225], ["N", 0.1965, 0.4207, 0.7285], ["Si", 0.0295, 0.0303, 0.7647], ["O", 0.9515, 0.7331, 0.519], ["O", 0.0449, 0.7179, 0.3188], ["H", 0.2105, 0.1519, 0.1914], ["H", 0.8338, 0.5242, 0.1962], ["H", 0.4342, 0.8136, 0.3051], ["H", 0.6756, 0.2743, 0.3016], ["H", 0.0445, 0.7701, 0.898], ["H", 0.9029, 0.7516, 0.926], ["H", 0.5311, 0.0712, 0.866], ["H", 0.366, 0.7317, 0.8616]]}, "structure_after_r2scan": {"lattice_angstrom": [[10.97, 0.0, 0.0], [-5.485, 9.5, 0.0], [0.0, 0.0, 27.022]], "sites_fractional": [["W", 0.2207, 0.7007, 0.0565], ["S", 0.8866, 0.3677, 0.9983], ["S", 0.8868, 0.3672, 0.1145], ["W", 0.3872, 0.034, 0.0562], ["S", 0.0543, 0.7, 0.9986], ["S", 0.0546, 0.7016, 0.1143], ["W", 0.2197, 0.2007, 0.056], ["S", 0.8859, 0.8671, 0.9985], ["S", 0.8872, 0.8678, 0.1145], ["W", 0.3867, 0.5338, 0.0563], ["S", 0.0529, 0.2009, 0.9981], ["S", 0.0531, 0.2007, 0.1142], ["W", 0.5536, 0.8671, 0.0565], ["S", 0.2202, 0.534, 0.9983], ["S", 0.2201, 0.5338, 0.1146], ["W", 0.5529, 0.3671, 0.0564], ["S", 0.2201, 0.0337, 0.998], ["S", 0.2202, 0.0338, 0.1139], ["W", 0.7197, 0.7005, 0.0566], ["S", 0.3868, 0.3674, 0.998], ["S", 0.3854, 0.3666, 0.1141], ["W", 0.8865, 0.0343, 0.0563], ["S", 0.5536, 0.7005, 0.9983], ["S", 0.553, 0.7003, 0.1147], ["W", 0.72, 0.2008, 0.0564], ["S", 0.3872, 0.8671, 0.9982], ["S", 0.3872, 0.8676, 0.1145], ["W", 0.887, 0.5342, 0.0565], ["S", 0.5536, 0.201, 0.9982], ["S", 0.5532, 0.2005, 0.1145], ["W", 0.0535, 0.867, 0.0561], ["S", 0.72, 0.534, 0.9985], ["S", 0.7196, 0.5337, 0.1146], ["W", 0.0533, 0.3675, 0.0563], ["S", 0.7198, 0.034, 0.9982], ["S", 0.7202, 0.0342, 0.1145], ["O", 0.781, 0.4703, 0.4562], ["O", 0.3412, 0.2513, 0.7084], ["O", 0.3762, 0.495, 0.8228], ["O", 0.8538, 0.1088, 0.2683], ["N", 0.1957, 0.1732, 0.2265], ["O", 0.4996, 0.0793, 0.5534], ["O", 0.3068, 0.5845, 0.6508], ["Hf", 0.9144, 0.679, 0.6562], ["Hf", 0.9908, 0.2737, 0.7419], ["O", 0.822, 0.5222, 0.8002], ["Si", 0.39, 0.7988, 0.4641], ["N", 0.6627, 0.8287, 0.3662], ["O", 0.9875, 0.7154, 0.7256], ["O", 0.2334, 0.7499, 0.4858], ["Si", 0.0168, 0.836, 0.3398], ["O", 0.7154, 0.6039, 0.6781], ["Hf", 0.3888, 0.8765, 0.7771], ["Hf", 0.3218, 0.3538, 0.7673], ["O", 0.8067, 0.9041, 0.4441], ["O", 0.5958, 0.9094, 0.763], ["O", 0.4448, 0.1702, 0.3865], ["Si", 0.8012, 0.1421, 0.6186], ["O", 0.6883, 0.0163, 0.5825], ["O", 0.5151, 0.5517, 0.3432], ["Si", 0.5246, 0.944, 0.5631], ["O", 0.9119, 0.8122, 0.6093], ["O", 0.6776, 0.6897, 0.2779], ["O", 0.4454, 0.043, 0.84], ["O", 0.0736, 0.1066, 0.4655], ["Hf", 0.2474, 0.2719, 0.4944], ["Si", 0.0824, 0.846, 0.7602], ["Si", 0.7035, 0.2424, 0.6811], ["O", 0.2881, 0.4373, 0.26], ["Si", 0.7561, 0.7782, 0.4022], ["Hf", 0.9669, 0.5433, 0.2819], ["Hf", 0.4277, 0.5281, 0.4119], ["O", 0.6599, 0.6856, 0.8593], ["O", 0.4499, 0.4301, 0.4749], ["O", 0.1455, 0.3461, 0.5288], ["Si", 0.8595, 0.7947, 0.5526], ["O", 0.4269, 0.2744, 0.8074], ["Si", 0.3554, 0.0754, 0.5333], ["Hf", 0.6593, 0.5201, 0.4952], ["O", 0.3204, 0.7147, 0.7326], ["O", 0.9795, 0.8861, 0.799], ["N", 0.4199, 0.0644, 0.7482], ["Si", 0.64, 0.67, 0.7103], ["Si", 0.4001, 0.1475, 0.6982], ["N", 0.2213, 0.9297, 0.5594], ["Si", 0.7896, 0.3936, 0.5753], ["N", 0.391, 0.8381, 0.603], ["O", 0.3875, 0.6567, 0.4448], ["Si", 0.7162, 0.9626, 0.7191], ["O", 0.6661, 0.1754, 0.2988], ["O", 0.152, 0.5529, 0.5752], ["O", 0.1573, 0.9701, 0.3621], ["Hf", 0.6023, 0.484, 0.2866], ["Si", 0.0423, 0.3708, 0.5663], ["O", 0.5664, 0.2541, 0.6826], ["O", 0.1045, 0.1825, 0.3291], ["O", 0.4919, 0.3995, 0.2246], ["O", 0.7381, 0.2643, 0.6189], ["O", 0.1117, 0.1914, 0.784], ["O", 0.1634, 0.5865, 0.2679], ["O", 0.698, 0.6798, 0.5399], ["Si", 0.2747, 0.9045, 0.6163], ["O", 0.6592, 0.39, 0.5479], ["Hf", 0.1066, 0.7201, 0.5411], ["O", 0.2405, 0.4962, 0.3495], ["O", 0.2577, 0.315, 0.4107], ["Si", 0.8094, 0.3788, 0.7823], ["N", 0.8845, 0.0439, 0.7405], ["Hf", 0.8416, 0.332, 0.4636], ["O", 0.1193, 0.9906, 0.7296], ["Hf", 0.6932, 0.0075, 0.4149], ["O", 0.0225, 0.4, 0.4304], ["N", 0.9045, 0.3794, 0.5366], ["O", 0.6486, 0.6312, 0.4301], ["O", 0.9307, 0.3443, 0.7983], ["Hf", 0.0604, 0.321, 0.3727], ["O", 0.6581, 0.2499, 0.7975], ["N", 0.8401, 0.1491, 0.3699], ["Si", 0.2801, 0.56, 0.2921], ["O", 0.3888, 0.2912, 0.3045], ["N", 0.972, 0.2492, 0.6116], ["O", 0.5067, 0.8611, 0.5109], ["Si", 0.2539, 0.6704, 0.6188], ["O", 0.9725, 0.8931, 0.2911], ["Si", 0.8165, 0.1894, 0.3112], ["O", 0.9518, 0.357, 0.3126], ["Si", 0.475, 0.0844, 0.429], ["O", 0.9219, 0.5806, 0.2167], ["O", 0.7531, 0.4513, 0.3016], ["N", 0.1415, 0.7376, 0.6303], ["O", 0.1889, 0.8253, 0.7934], ["Hf", 0.5278, 0.6767, 0.8079], ["Hf", 0.2777, 0.1741, 0.363], ["Hf", 0.0141, 0.0764, 0.2697], ["O", 0.8777, 0.5298, 0.6091], ["O", 0.8245, 0.3596, 0.7189], ["O", 0.7106, 0.7098, 0.7663], ["Si", 0.9128, 0.0288, 0.4836], ["N", 0.7304, 0.1006, 0.6801], ["O", 0.369, 0.0812, 0.4729], ["O", 0.3286, 0.0354, 0.653], ["O", 0.3288, 0.2054, 0.5442], ["Si", 0.3177, 0.5746, 0.7108], ["N", 0.4388, 0.714, 0.2941], ["O", 0.4253, 0.7784, 0.8389], ["O", 0.6751, 0.8227, 0.6856], ["O", 0.8908, 0.7775, 0.3808], ["Si", 0.4871, 0.172, 0.7983], ["Si", 0.3347, 0.3213, 0.2488], ["Hf", 0.8201, 0.688, 0.829], ["O", 0.8329, 0.1192, 0.4762], ["O", 0.6461, 0.173, 0.4403], ["O", 0.8973, 0.9521, 0.5354], ["N", 0.938, 0.7187, 0.8905], ["Si", 0.5837, 0.719, 0.318], ["N", 0.4678, 0.5741, 0.7296], ["N", 0.463, 0.9258, 0.4198], ["N", 0.1846, 0.4186, 0.7298], ["Si", 0.017, 0.0299, 0.7633], ["O", 0.9399, 0.7287, 0.5191], ["O", 0.0361, 0.7059, 0.3253], ["H", 0.2183, 0.1181, 0.2014], ["H", 0.848, 0.5556, 0.193], ["H", 0.436, 0.8029, 0.2869], ["H", 0.6694, 0.265, 0.305], ["H", 0.0297, 0.7176, 0.8922], ["H", 0.9313, 0.7685, 0.9211], ["H", 0.5072, 0.0563, 0.8672], ["H", 0.3499, 0.7208, 0.8613]]}, "definitions": "The barrier for holes is the channel's valence edge less the insulator's, and that for electrons is the insulator's conduction edge less the channel's. By our own rule, the glass's valence edge passes over one filled level for every 20 anions, which in oxides usually puts it 0.2 to 0.7 eV under the highest, and with nitrogen can put it further. Its conduction edge passes over up to as many empty levels that are spread over fewer than ten atoms.", "run_times": ["r²SCAN and HSE06 on the channel in our DFT code, 2 runs (3 to 12 atoms): 22 to 28 s each on 16 vCPUs (AMD EPYC, Intel Xeon).", "melt, quench and vibrations of the glass with PET-MAD, 6 runs (113 atoms): 1,573 to 2,464 s each on 4 vCPUs (AMD EPYC, Intel Xeon).", "r²SCAN relaxation of the glass in our DFT code, 6 runs (113 atoms): 252 to 396 s each on 16 vCPUs (AMD EPYC).", "levels of the glass in our DFT code, once with HSE06 and twice with dielectric-dependent PBE0, 6 runs (113 atoms): 564 to 727 s each on 16 vCPUs (AMD EPYC, Intel Xeon).", "melt and quench of the film with PET-MAD, 16 runs (133 atoms): 2,089 to 2,672 s each on 4 vCPUs (AMD EPYC).", "relaxation of the sheet on the film with PET-MAD and D3, 16 runs (169 atoms): 329 to 897 s each on 4 vCPUs (AMD EPYC).", "r²SCAN+rVV10 relaxation of the stack in our DFT code, 16 runs (169 atoms): 70 to 171 s each on 16 vCPUs (AMD EPYC, Intel Xeon)."]}